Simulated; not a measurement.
{"formula": "NiFe5O8", "space_group": "C2/m", "property": "quasiparticle band gap", "method": {"name": "G₀W₀ from r²SCAN, without phonons or spin–orbit coupling", "program": "VASP 6.6.1", "known_error": "In our tests on 16 magnetic insulators of 3d metals, G₀W₀ from r²SCAN missed the measured gap, mostly an optical one, by 0.35 eV on average and by 1.1 at worst, and was usually too narrow, but in one more, which r²SCAN leaves nearly without a gap, it was 2.3 eV too narrow."}, "notes": ["The remaining notes are on the crystal's structure and ground state.", "In our tests on oxides, the gap in r²SCAN with a U missed measured ones by 0.5 eV on average, and was about as often too wide as too narrow.", "r²SCAN+U can choose the wrong magnetic order, or give one to a crystal that really has none.", "With a U, an order of the d orbitals can distort a crystal far more than it really does."], "values": {"band_gap_eV": null}, "structure": {"cell": {"a": 10.283, "b": 5.962, "c": 5.895, "beta": 124.98}, "sites": [["Ni", "2a", 0, 0, 0], ["Fe", "2c", 0, 0, 0.5], ["Fe", "4f", 0.25, 0.25, 0.5], ["Fe", "4i", 0.38, 0, 0.1292], ["O", "4i", 0.2468, 0, 0.2603], ["O", "4i", 0.2522, 0, 0.7374], ["O", "8j", 0.0107, 0.244, 0.2602]], "relaxed_in": "r²SCAN+U (U = 2.4 eV on Ni and 2.5 eV on Fe)", "starting_structure": "a calculated one from the Materials Project"}, "ground_state": {"method": "r²SCAN+U", "program": "our DFT code", "energy_above_hull_meV_per_atom": 0, "band_gap_eV": 0.44, "magnetic_order": "ferrimagnetic"}, "notes_on_the_results": {"notes": ["G₀W₀ gives no result, since VASP's run in r²SCAN ended with no gap, and so would screen the crystal as a metal.", "The remaining notes are on the crystal's structure and ground state.", "The crystal's relaxation began in space group R-3m with 14 atoms in the primitive cell, and didn't keep that symmetry."]}, "run_times": {"this_property": ["VASP, ground state for G₀W₀, unfinished (14 atoms, 4 k-points): 1.9 min on 16 vCPUs (AMD EPYC)."]}}